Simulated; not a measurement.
{"formula": "K3Cu8Se6", "space_group": "C2/m", "property": "electric field gradients and quadrupole couplings", "method": {"name": "r²SCAN", "program": "dft", "known_error": "In our tests on 74 crystals, 83 quadrupole couplings of various elements lay typically 10% from the measured ones, and within 25% four times in five, though small ones can be far off."}, "notes": ["The gradients are for atoms at rest. Vzz is the tensor's principal value of largest size. A coupling is the size of eQVzz/h, for the isotope's tabulated quadrupole moment Q (Stone, IAEA, INDC(NDS)-0833, 2021). A site's number counts its element's sites in the structure's order."], "caution": "Some of these results are doubtful; see the notes after them.", "values": {"sites": {"K1": {"Vzz_1e21_V_per_m2": -0.73, "asymmetry": 0.05, "isotope": "39K", "quadrupole_coupling_size_MHz": 1.07, "highest_NQR_line_MHz": 0.533}, "K2": {"Vzz_1e21_V_per_m2": -0.98, "asymmetry": 0.2, "isotope": "39K", "quadrupole_coupling_size_MHz": 1.43, "highest_NQR_line_MHz": 0.718}, "Cu1": {"Vzz_1e21_V_per_m2": 4.68, "asymmetry": 0.5, "Vzz_axis": "towards a neighbouring Cu", "isotope": "63Cu", "quadrupole_coupling_size_MHz": 24.9, "highest_NQR_line_MHz": 12.9}, "Cu2": {"Vzz_1e21_V_per_m2": 1.82, "asymmetry": 0.55, "Vzz_axis": "at 54° to its shortest bond (to Se)", "isotope": "63Cu", "quadrupole_coupling_size_MHz": 9.66, "highest_NQR_line_MHz": 5.07}, "Cu3": {"Vzz_1e21_V_per_m2": -3.2, "asymmetry": 0.24, "Vzz_axis": "at 29° to its shortest bond (to Se)", "isotope": "63Cu", "quadrupole_coupling_size_MHz": 17.0, "highest_NQR_line_MHz": 8.58}, "Cu4": {"Vzz_1e21_V_per_m2": 3.59, "asymmetry": 0.65, "Vzz_axis": "at 83° to its shortest bond (to Se)", "isotope": "63Cu", "quadrupole_coupling_size_MHz": 19.1, "highest_NQR_line_MHz": 10.2}, "Se1": {"Vzz_1e21_V_per_m2": -3.41, "asymmetry": 0.1}, "Se2": {"Vzz_1e21_V_per_m2": -5.85, "asymmetry": 0.17}, "Se3": {"Vzz_1e21_V_per_m2": 6.72, "asymmetry": 0.7}}}, "structure": {"cell": {"a": 17.939, "b": 3.955, "c": 10.082, "beta": 105.69}, "sites": [["K", "2a", 0, 0, 0], ["K", "4i", 0.1901, 0, 0.2987], ["Cu", "4i", 0.0174, 0, 0.6364], ["Cu", "4i", 0.1979, 0, 0.9112], ["Cu", "4i", 0.3953, 0, 0.2183], ["Cu", "4i", 0.4217, 0, 0.4707], ["Se", "4i", 0.1566, 0, 0.6477], ["Se", "4i", 0.3413, 0, 0.9769], ["Se", "4i", 0.4612, 0, 0.7135]], "relaxed_in": "r²SCAN", "starting_structure": "a measured one from the Crystallography Open Database"}, "ground_state": {"method": "r²SCAN", "program": "dft", "energy_above_hull_meV_per_atom": 14, "magnetic_order": "none"}, "notes_on_the_results": {"notes": ["At Cu2, a coarser mesh of k-points changes the gradient by 11%.", "By Löwdin's projections, Cu1's d orbitals hold 9.82 electrons, and dxy + dx²−y² − (dxz + dyz)/2 − dz² is −0.03, with z along the axis of Vzz; Cu3's d orbitals hold 9.82 electrons, and dxy + dx²−y² − (dxz + dyz)/2 − dz² is +0.03, with z along the axis of Vzz; Cu4's d orbitals hold 9.80 electrons, and dxy + dx²−y² − (dxz + dyz)/2 − dz² is −0.03, with z along the axis of Vzz. These counts move charge from anions to cations, so they compare only between sites with like neighbours, and to about 0.03 electron. A positive imbalance makes Vzz more positive, but uneven p orbitals, which aren't counted, often outweigh it.", "At K1, K2, Se1, Se2 and Se3, a coarser mesh of k-points may change the gradient by up to a quarter, or by 0.04 × 10²¹ V/m² where it is small."]}, "run_times": {"this_property": ["r²SCAN single point with electric field gradients, 2 runs (17 atoms): 30 s (300 k-points) and 55 s (648 k-points) on 16 vCPUs (AMD EPYC).", "r²SCAN single point (17 atoms, 300 k-points): 47 s on 16 vCPUs (AMD EPYC).", "Together these used 35 vCPU-minutes."]}}